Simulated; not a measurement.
{"formula": "La2SbTe3", "space_group": "P4/nmm", "property": "relaxed structure and formation energy", "method": {"name": "r²SCAN+rVV10", "program": "dft"}, "notes": ["A learned potential took the relaxation's first steps, and DFT finished it. No distortion of lower symmetry was looked for, except any that an order of spins or orbitals brings, so the crystal may be unstable against one.", "The values with spin–orbit coupling rest on a further run, with no atom moved. All the others leave it out.", "The hull is built from a list of measured and predicted phases of these elements, in the same method. Most of those were relaxed by a learned potential and then loosely by DFT, which in a few left the potential's cell as it was.", "The states at the Fermi level are averaged over about 0.1 eV.", "A label such as La1 counts that element's sites, in the structure's order.", "The formation energy is relative to double hcp La, rhombohedral Sb and trigonal Te.", "Our list of phases has no other structure of this formula, so none was compared."], "values": {"formation_energy_eV_per_atom": -1.565, "energy_above_hull_meV_per_atom": 7, "cohesive_energy_eV_per_atom": 4.69, "band_gap_eV": 0.0, "states_at_fermi_level_per_eV_per_atom": 0.16, "unenhanced_sommerfeld_coefficient_mJ_per_K2_per_mol_of_atoms": 0.38, "density_g_per_cm3": 6.88, "volume_Å3_per_atom": 31.45, "magnetic_order": "none", "formation_energy_with_spin_orbit_eV_per_atom": -1.564, "band_gap_with_spin_orbit_eV": 0.0, "states_at_fermi_level_with_spin_orbit_per_eV_per_atom": 0.17, "dimensions_of_bonding": 3, "is_polar": false, "nearest_neighbours_Å": {"Sb–Sb": 3.16, "Te–Te": 3.16, "La–Te": 3.27}, "neighbours": {"La1": "5 Te (4 at 3.29 and 1 at 3.37 Å) and 4 Sb at 3.46 Å", "La2": "9 Te (4 at 3.27, 1 at 3.32 and 4 at 3.41 Å)", "Sb": "4 Sb at 3.16 Å and 4 La at 3.46 Å", "Te1": "4 Te at 3.16 Å and 4 La at 3.41 Å", "Te2": "5 La (4 at 3.27 and 1 at 3.37 Å)", "Te3": "5 La (4 at 3.29 and 1 at 3.32 Å)"}, "lowest_mixture_of_other_formulas": [{"formula": "La6Te11", "space_group": "C222", "share_of_atoms": 0.567, "formation_energy_eV_per_atom": -1.717, "structure_is_from": "our own calculations"}, {"formula": "LaSbTe", "space_group": "P4/nmm", "share_of_atoms": 0.4, "formation_energy_eV_per_atom": -1.497, "structure_is_from": "the Materials Project"}, {"formula": "Sb", "share_of_atoms": 0.033}], "energy_above_that_mixture_meV_per_atom": 7}, "structure": {"origin_choice": 2, "cell": {"a": 4.469, "c": 18.903}, "sites": [["La", "2c", 0.25, 0.25, 0.1399], ["La", "2c", 0.25, 0.25, 0.6365], ["Sb", "2a", 0.75, 0.25, 0], ["Te", "2b", 0.75, 0.25, 0.5], ["Te", "2c", 0.25, 0.25, 0.3183], ["Te", "2c", 0.25, 0.25, 0.8118]], "relaxed_in": "r²SCAN+rVV10", "before_relaxation": {"source": "a calculated one, made by putting other elements into a structure from the Materials Project or the Crystallography Open Database and relaxing it with the learned potential PET-OMat", "space_group": "P4/nmm", "origin_choice": 2, "cell": {"a": 4.49, "c": 18.966}, "sites": [["La", "2c", 0.25, 0.25, 0.1393], ["La", "2c", 0.25, 0.25, 0.6378], ["Sb", "2a", 0.75, 0.25, 0], ["Te", "2b", 0.75, 0.25, 0.5], ["Te", "2c", 0.25, 0.25, 0.3182], ["Te", "2c", 0.25, 0.25, 0.8135]]}}, "notes_on_the_results": {"notes": ["Through its 5 Te, La1 shares edges with 8 La, and corners with 4 La (La–Te–La 148°). Through its 9 Te, La2 shares faces with 4 La, edges with 8 La, and corners with 4 La. That count leaves out Sb.", "No lower state came from starting with parallel spins."], "on_the_method": {"known_error": "On compounds with a large volume per atom in our tests, it missed measured formation enthalpies by 0.06 eV per atom and volumes by 1.7% on average. Its competing phases and elements may have used any of our builds. Put on one zero, their energies agreed within 0.13 meV per atom in nine of ten, but about one magnetic run in fifty ended in another state."}}, "run_times": {"relaxation_and_ground_state": ["r²SCAN+rVV10 single point, 4 runs (12 atoms): from 11 s (32 k-points, spin-polarised) to 39 s (98 k-points, light settings) on 4 vCPUs, summing to 84 s.", "r²SCAN+rVV10 single point (12 atoms, 98 k-points, spin-polarised, light settings): 3 s on one H100 GPU.", "r²SCAN+rVV10 relaxation (12 atoms, 98 k-points, 6 steps): 38 s on 4 vCPUs (Intel Xeon 6975P-C).", "r²SCAN+rVV10 relaxation (12 atoms, 256 k-points, 7 steps): 24 s on 16 vCPUs (AMD EPYC).", "r²SCAN+rVV10 single point with band energies (12 atoms, 243 k-points, bands at 77 k-points): 33 s on 4 vCPUs (Intel Xeon 6975P-C).", "r²SCAN+rVV10 single point with density of states (12 atoms, 50 k-points, 400-point k-mesh for the density of states): 11 s on 16 vCPUs (AMD EPYC).", "r²SCAN+rVV10+SOC single point with density of states (12 atoms, 50 k-points, 400-point k-mesh for the density of states): 38 s on 16 vCPUs (AMD EPYC).", "Together these used 30 vCPU-minutes and 3 s of an H100."]}}